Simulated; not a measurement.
{"material": "CdI₂-type ZnCl₂ on PtS₂, parallel", "series": ["One layer on PtS₂, parallel, on a common lattice: the upper layer changes", "CdI₂-type ZnCl₂ on one layer, parallel, on a common lattice: the lower layer changes"], "method": "Plane-wave PAW DFT in VASP, with static nuclei and a dipole correction, for a free-standing stack. It's relaxed in r²SCAN+rVV10 at 480 eV and 12×12 k-points, and again in each of rev-vdW-DF2, optB86b-vdW and LDA, on that method's own lattice. The layers are strained to one lattice, at which their tensions cancel, so there is no moiré. HSE06-D3(BJ) gives single points on the r²SCAN+rVV10 structures, at 350 eV and 9×9 k-points. Levels are generalised Kohn–Sham ones, on the mesh and the lines of symmetry, or for HSE06 on its mesh and at the main method's edges and valleys. Spin–orbit coupling is left out unless it's named, and starts with spin were tried in r²SCAN+rVV10. Each layer's type of structure is assumed, and it may never have been made in that form. The whole upper layer is shifted along the cell's long diagonal, and at each shift only its mean place in the plane is held. Each stacking keeps its symmetry, which in the hollows is threefold. Barriers and stresses are read from a Fourier series through those energies and slopes. Real bilayers switch by moving their walls, so the barrier gives no coercive field. The FFT grids are set by hand, so that compared runs share them, and VASP warns wherever one is under its accurate size.", "definitions": "In the eclipsed stacking the facing anions lie over each other, and the hollow ones are a third and two thirds of the cell's long diagonal from it. A stacking's letters are its planes' sites from the bottom, with capitals for the anions and a space between layers. Two layers are parallel if the sites run the same way from the first plane of each to its second. The binding energy is against the layers alone on the same lattice, per area of one interface, and a spacing is between the facing planes of atoms. The potential's step is the electrostatic potential in the vacuum above less that below, and so is positive where the dipole points up. An electron's vacuum level is that much higher below than above. The polarisation is the dipole per area, which is ε₀ times the step. The moved electrons are those that cross the middle of a gap as the layers are put together.", "known_errors": ["Against measurements, r²SCAN+rVV10's mean absolute error, as a share of their mean, is 16% for the steps of BN's and four dichalcogenides' parallel stacks of 2 to 6 layers (chiefly Wang et al., arXiv:2108.07659, and Cao et al., arXiv:2407.20303; 14 values, mostly too low; 18% in changes between like cases, with 13 of 16 the right way; mark met); 2.8% for a BN bilayer's steps up to 1.7 GPa (arXiv:2609.30491; 5 values, mostly too high; 13% in changes between like cases, with 10 of 10 the right way; mark met); 6% for the splittings at K between the layers of WSe₂ (2 values; 36% in changes between like cases, with 1 of 1 the right way; mark met); 7% for bilayers' shear modes (10 values, mostly too low; 29% in changes between like cases, with 4 of 4 the right way; mark met); 6% for their breathing modes (7 values, mostly too low; 48% in changes between like cases, with 5 of 5 the right way; mark met); 51% for a shear wall's width in WS₂ (Weston et al., arXiv:1911.12664, who don't define it; 1 value, too high; mark missed); 0.3% for hexagonal layers' lattice constants, against their bulk crystals' (11 values, mostly too high; 2.2% in changes between like cases, with 53 of 53 the right way; mark met); 1.6% for the distances between layers' middles, against their bulk crystals' (13 values, mostly too high; 3.4% in changes between like cases, with 67 of 67 the right way; mark met). The marks are our own, and were set beforehand.", "Barriers and binding energies weren't checked against measurements. In an early sample of these bilayers, the bridge's energy differs from the RPA's by 6% (40 cases, and 30% at worst) in r²SCAN+rVV10, and by 77% (40 cases, mostly above, and 124% at worst) in HSE06-D3(BJ). Neither the RPA nor HSE06-D3(BJ) has its own spacings, on which that energy depends steeply.", "The LDA has no long-range dispersion. Its binding energies in an early sample of bilayers differ from r²SCAN+rVV10's by 34% (144 cases, mostly below, and 50% at worst).", "In an early sample, Quantum ESPRESSO differs from VASP by 7% (47 cases, mostly below, and at worst −9.9 against +1.9 mV) in the step, and 11% (56 cases, mostly below, and 18% at worst) in the bridge's energy. Each such percentage is the sum of the differences' sizes over the sum of the values'. A later case can differ by more than the sample's worst.", "A Janus layer's own step differs between the codes through Quantum ESPRESSO's potentials, which were made for PBE. In one MoSSe layer its step is 11% under VASP's with PseudoDojo's and 5% over with SG15's, while harder potentials move VASP's by under 2%.", "Band edges and gaps weren't checked against measurements. These methods' gaps, HSE06's included, are usually under a free layer's quasiparticle gap."], "doubts": ["Some of these results are doubtful; see the notes after them."], "layers_from_the_bottom": [{"layer": "PtS₂", "structure": "octahedral (T)", "r²SCAN+rVV10": {"own_lattice_constant_A": 3.527, "strain_percent": -0.01, "size_of_its_own_step_V": 0.0}}, {"layer": "CdI₂-type ZnCl₂", "structure": "octahedral (T)", "r²SCAN+rVV10": {"own_lattice_constant_A": 3.526, "strain_percent": 0.02, "size_of_its_own_step_V": 0.0}}], "symmetry": "The two hollow stackings aren't related by symmetry, so they can differ in energy, and their dipoles needn't be opposite.", "lattice_constant_A": {"r²SCAN+rVV10": 3.527, "rev-vdW-DF2": 3.548, "optB86b-vdW": 3.542, "LDA": 3.499}, "binding_energy_in_the_lower_hollow_meV_per_A2": {"r²SCAN+rVV10": 14.84, "LDA": 8.4}, "stackings": {"first hollow": {"sites": "AbC AbC", "spacing_A": {"r²SCAN+rVV10": 3.083, "rev-vdW-DF2": 3.007, "optB86b-vdW": 3.014, "LDA": 2.891}, "potential's_step_mV": {"r²SCAN+rVV10": 184.5, "rev-vdW-DF2": 211.1, "optB86b-vdW": 205.7, "LDA": 259.0, "HSE06-D3(BJ)": 152.3}, "upward_force_left_on_the_upper_layer_eV_per_A_per_cell": {"HSE06-D3(BJ)": -0.057}, "electrons_moved_up_1e12_per_cm2": {"r²SCAN+rVV10": [-4.93]}, "shear_mode_of_rigid_layers_per_cm": {"r²SCAN+rVV10": 17.3, "rev-vdW-DF2": 18.2, "optB86b-vdW": 18.2, "LDA": 19.2}, "breathing_mode_of_rigid_layers_per_cm": {"r²SCAN+rVV10": 31.3, "rev-vdW-DF2": 31.7, "optB86b-vdW": 31.9, "LDA": 31.0}, "gap_eV": {"r²SCAN+rVV10": 2.01, "rev-vdW-DF2": 1.73, "rev-vdW-DF2 with spin–orbit coupling": 1.654, "optB86b-vdW": 1.748, "LDA": 1.739, "HSE06": 2.672}, "valence_and_conduction_edges_against_the_vacuum_above_eV": {"r²SCAN+rVV10": [-6.455, -4.445], "rev-vdW-DF2": [-6.318, -4.588], "rev-vdW-DF2 with spin–orbit coupling": [-6.231, -4.577], "optB86b-vdW": [-6.279, -4.531], "LDA": [-6.213, -4.474], "HSE06": [-6.874, -4.202]}, "their_places": {"r²SCAN+rVV10": ["0.25 of the way from Γ to K, with 97% and 3% on the layers from the bottom", "0.46 of the way from Γ to M, with 99% and 1% on the layers from the bottom"], "rev-vdW-DF2 with spin–orbit coupling": ["0.33 of the way from Γ to K, with 96% and 4% on the layers from the bottom", "0.46 of the way from Γ to M, with 98% and 2% on the layers from the bottom"], "HSE06": ["0.50 of the way from Γ to K, with 98% and 2% on the layers from the bottom", "0.46 of the way from Γ to M, with 99% and 1% on the layers from the bottom"]}}, "second hollow": {"sites": "AbC BcA", "energy_over_the_first_hollow_meV_per_cell": {"r²SCAN+rVV10": -2.38, "rev-vdW-DF2": 1.47, "optB86b-vdW": 1.47, "LDA": -0.96, "HSE06-D3(BJ)": 2.76}, "spacing_A": {"r²SCAN+rVV10": 3.107, "rev-vdW-DF2": 3.069, "optB86b-vdW": 3.068, "LDA": 2.955}, "potential's_step_mV": {"r²SCAN+rVV10": 126.3, "rev-vdW-DF2": 142.6, "optB86b-vdW": 139.5, "LDA": 165.3, "HSE06-D3(BJ)": 101.6}, "upward_force_left_on_the_upper_layer_eV_per_A_per_cell": {"HSE06-D3(BJ)": -0.054}, "electrons_moved_up_1e12_per_cm2": {"r²SCAN+rVV10": [-3.37]}, "shear_mode_of_rigid_layers_per_cm": {"r²SCAN+rVV10": 17.1, "rev-vdW-DF2": 16.4, "optB86b-vdW": 16.6, "LDA": 17.5}, "breathing_mode_of_rigid_layers_per_cm": {"r²SCAN+rVV10": 33.1, "rev-vdW-DF2": 32.8, "optB86b-vdW": 33.2, "LDA": 33.4}, "gap_eV": {"r²SCAN+rVV10": 2.014, "rev-vdW-DF2": 1.737, "rev-vdW-DF2 with spin–orbit coupling": 1.667, "optB86b-vdW": 1.754, "LDA": 1.749, "HSE06": 2.681}, "valence_and_conduction_edges_against_the_vacuum_above_eV": {"r²SCAN+rVV10": [-6.516, -4.502], "rev-vdW-DF2": [-6.396, -4.659], "rev-vdW-DF2 with spin–orbit coupling": [-6.312, -4.645], "optB86b-vdW": [-6.352, -4.599], "LDA": [-6.319, -4.57], "HSE06": [-6.934, -4.253]}, "their_places": {"r²SCAN+rVV10": ["0.25 of the way from Γ to K, with 97% and 3% on the layers from the bottom", "0.46 of the way from Γ to M, with 99% and 1% on the layers from the bottom"], "rev-vdW-DF2 with spin–orbit coupling": ["0.33 of the way from Γ to K, with 96% and 4% on the layers from the bottom", "0.46 of the way from Γ to M, with 99% and 1% on the layers from the bottom"], "HSE06": ["0.50 of the way from Γ to K, with 99% and 1% on the layers from the bottom", "0.46 of the way from Γ to M, with 99% and 1% on the layers from the bottom"]}}, "bridge": {"sites": "midway between the hollows", "energy_over_the_first_hollow_meV_per_cell": {"r²SCAN+rVV10": 11.42, "LDA": 12.32, "HSE06-D3(BJ)": 17.97}, "spacing_A": {"r²SCAN+rVV10": 3.201, "LDA": 3.057}, "potential's_step_mV": {"r²SCAN+rVV10": 133.6, "LDA": 177.8, "HSE06-D3(BJ)": 108.6}, "upward_force_left_on_the_upper_layer_eV_per_A_per_cell": {"HSE06-D3(BJ)": -0.054}}, "eclipsed": {"sites": "AbC CaB", "energy_over_the_first_hollow_meV_per_cell": {"r²SCAN+rVV10": 57.9, "rev-vdW-DF2": 59.39, "optB86b-vdW": 62.35, "LDA": 48.43, "HSE06-D3(BJ)": 82.84}, "spacing_A": {"r²SCAN+rVV10": 3.7, "rev-vdW-DF2": 3.648, "optB86b-vdW": 3.636, "LDA": 3.603}, "potential's_step_mV": {"r²SCAN+rVV10": 58.7, "rev-vdW-DF2": 81.4, "optB86b-vdW": 83.4, "LDA": 75.0, "HSE06-D3(BJ)": 49.2}, "upward_force_left_on_the_upper_layer_eV_per_A_per_cell": {"HSE06-D3(BJ)": -0.053}}}, "sliding_between_the_hollows": {"change_in_the_step_from_the_first_to_the_second_mV": {"r²SCAN+rVV10": -58.2, "rev-vdW-DF2": -68.5, "optB86b-vdW": -66.2, "LDA": -93.7, "HSE06-D3(BJ)": -50.7}, "half_the_change_in_polarisation_pC_per_m": {"r²SCAN+rVV10": 0.258, "rev-vdW-DF2": 0.303, "optB86b-vdW": 0.293, "LDA": 0.415, "HSE06-D3(BJ)": 0.225}, "methods_agree_on_that_change's_sign": "yes", "methods_agree_on_the_lower_hollow": "no", "barrier_from_the_lower_hollow_meV_per_cell": {"r²SCAN+rVV10": 13.87, "LDA": 13.32}, "barrier_from_the_lower_hollow_meV_per_A2": {"r²SCAN+rVV10": 1.288, "LDA": 1.256}, "barrier_from_the_higher_hollow_meV_per_cell": {"r²SCAN+rVV10": 11.49, "LDA": 12.36}, "largest_shear_stress_out_of_the_lower_hollow_MPa": {"r²SCAN+rVV10": 311.0, "rev-vdW-DF2": 308.0, "optB86b-vdW": 312.0, "LDA": 301.0}}, "r²SCAN+rVV10_along_the_long_diagonal": {"shift_from_the_eclipsed_stacking_A": [0.0, 1.018, 2.036, 2.545, 3.054, 3.564, 4.073, 5.091], "energy_meV_per_cell": [57.9, 36.72, 0.0, 6.96, 11.42, 5.13, -2.38, 35.97], "spacing_A": [3.7, 3.457, 3.083, 3.156, 3.201, 3.166, 3.107, 3.456], "potential's_step_mV": [58.7, 97.8, 184.5, 163.1, 133.6, 124.7, 126.3, 89.5]}, "r²SCAN+rVV10_structure_in_the_second_hollow": {"cell_A": [[3.0545, -1.7635, 0.0], [3.0545, 1.7635, 0.0], [0.0, 0.0, 23.0]], "fractional_positions": {"S": "0.0000 0.0000 0.3187; 0.6667 0.6667 0.4271", "Pt": "0.3333 0.3333 0.3730", "Cl": "0.3333 0.3333 0.5622; 0.0000 0.0000 0.6813", "Zn": "0.6667 0.6667 0.6217"}}, "notes_on_the_results": {"doubts": ["In r²SCAN+rVV10 a smooth curve misses the calculated energies or slopes by over 5% of the barrier, so what is read from that curve is rough. r²SCAN+rVV10's curve is instead drawn through its energies alone, since its forces can ripple across the FFT grid."]}, "run_times": ["r²SCAN+rVV10 relaxation in VASP, 15 runs (3 to 6 atoms): 36 to 912 s each on 8 vCPUs (AMD EPYC, Intel Xeon).", "r²SCAN+rVV10 relaxation in VASP, 5 runs (6 atoms): 771 to 1,329 s each on 16 vCPUs (AMD EPYC).", "r²SCAN+rVV10 single point and bands in VASP, 2 runs (6 atoms): 281 to 375 s each on 16 vCPUs (AMD EPYC).", "r²SCAN+rVV10 single points in VASP, 2 runs (6 atoms): 1,025 to 1,265 s each on 8 vCPUs (AMD EPYC).", "rev-vdW-DF2 relaxation in VASP, 18 runs (3 to 6 atoms): 35 to 622 s each on 8 vCPUs (AMD EPYC, Intel Xeon).", "rev-vdW-DF2 single point and bands in VASP, 2 runs (6 atoms): 79 to 229 s each on 16 vCPUs (AMD EPYC).", "rev-vdW-DF2 single point and bands with spin–orbit coupling in VASP, 2 runs (6 atoms): 389 to 595 s each on 32 vCPUs (AMD EPYC).", "rev-vdW-DF2 single points in VASP, 2 runs (6 atoms): 284 to 586 s each on 8 vCPUs (AMD EPYC).", "optB86b-vdW relaxation in VASP, 18 runs (3 to 6 atoms): 44 to 580 s each on 8 vCPUs (AMD EPYC, Intel Xeon).", "optB86b-vdW single point and bands in VASP, 2 runs (6 atoms): 127 to 286 s each on 16 vCPUs (AMD EPYC, Intel Xeon).", "optB86b-vdW single points in VASP, 2 runs (6 atoms): 350 to 555 s each on 8 vCPUs (AMD EPYC).", "LDA relaxation in VASP, 18 runs (3 to 6 atoms): 18 to 642 s each on 8 vCPUs (AMD EPYC, Intel Xeon).", "LDA single point and bands in VASP, 2 runs (6 atoms): 183 to 202 s each on 16 vCPUs (AMD EPYC).", "LDA single points in VASP, 2 runs (6 atoms): 308 to 409 s each on 8 vCPUs (AMD EPYC).", "HSE06-D3(BJ) single point in VASP, 4 runs (6 atoms): 658 to 2,707 s each on 32 vCPUs (AMD EPYC).", "r²SCAN+rVV10 single points with spin in VASP, 2 runs (6 atoms): 566 to 576 s each on 8 vCPUs (AMD EPYC, Intel Xeon).", "r²SCAN+rVV10 single points of the layers, together and alone, in VASP, 2 runs (6 atoms): 395 to 444 s each on 8 vCPUs (AMD EPYC).", "r²SCAN+rVV10 relaxation in VASP (6 atoms): 704 s on 32 vCPUs (AMD EPYC)."]}